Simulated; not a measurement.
{"formula": "Bi2W2O9", "space_group": "Pbcn", "property": "point defect", "of": {"defect": "F on O's site", "site": ["O", "8d", 0.2498, 0.0121, 0.414]}, "method": {"name": "r²SCAN supercell at one k-point, searched from several starting structures in PBEsol, relaxed in VASP, given its energies by single points in our DFT code, corrected for its size, and set against HSE06's band edges", "program": "VASP 6.6.1 for the supercells' structures, with our DFT code for their energies, our DFT code for the band edges and the permittivity, and pydefect 0.10.1 for the correction", "known_error": "Twenty donors' levels were 0.15 eV from measured ones on average, but the seven deeper than 0.1 eV were 0.4 off and the worst 1.4; formation energies were 0.5 eV off for Schottky and Frenkel pairs, nearly all in halides, and a like calculation of neutral oxygen vacancies was 0.8 eV off. All those tests but the oxygen vacancies' had VASP's energies for the supercells, and not our DFT code's. The cells weren't relaxed again in our DFT code, which would usually change the energies only slightly."}, "notes": ["Only the nearest neighbours are listed, so longer bonds may be left out. In such a compound of Bi and W, HSE06's gap may be too wide as well as too narrow, and the levels' depths err with it. The edges' error also passes into the formation energies of charged states, and of those with a shallow or localised carrier."], "caution": "Some of these results are doubtful; see the notes after them.", "structure": {"cell": {"a": 23.837, "b": 5.437, "c": 5.458}, "sites": [["Bi", "8d", 0.1963, 0.2282, 0.134], ["W", "8d", 0.0764, 0.2543, 0.6666], ["O", "4c", 0, 0.6911, 0.25], ["O", "8d", 0.0655, 0.0423, 0.4256], ["O", "8d", 0.0879, 0.4695, 0.9937], ["O", "8d", 0.1514, 0.1809, 0.7269], ["O", "8d", 0.2498, 0.0121, 0.414]], "relaxed_in": "r²SCAN", "starting_structure": "a measured one from the Crystallography Open Database"}, "values": {"host_band_gap_eV": 3.57, "stable_charges": [1], "further_charges_may_be_stable": true, "transition_levels": [], "formation_energy_with_fermi_level_at_valence_band_top_eV": {"+1": -2.5}, "formation_energy_with_fermi_level_in_mid_gap_eV": -0.71, "growth_for_these_energies": {"favours_the_defect": "most", "chemical_potentials_from_elements_at_0_K_eV": {"F": -3.48, "O": -2.46}, "in_equilibrium_with": ["elemental Bi", "solid BiF₃ from the Materials Project", "solid W₉O₂₆ (structure by analogy)"]}}, "ground_state": {"method": "r²SCAN", "program": "our DFT code", "energy_above_hull_meV_per_atom": 0, "magnetic_order": "none"}, "notes_on_the_results": {"notes": ["Charges from +1 to −1 were calculated, in a supercell of 208 atoms whose images lie 10.9 Å apart. There, at one mean-value k-point, away from Γ, VASP relaxed 13 defect structures with PBEsol, and then, with r²SCAN, the best at each charge that the defect held. A relaxation stops, often at its first step in the second functional, once it is predicted to gain under 4 meV more in the first or 8 meV in the second, and that gain is counted. One that runs out of steps may have up to 50 meV left. The size correction (after Kumagai and Oba) uses a static permittivity of 31 to 56 by axis. Of three sites it is on the one that is lowest at a charge of +1, by 0.23 and 0.36 eV in PBEsol. Its other charges were started only there, and on another site its levels may differ. Of the five sites that O has, only three were calculated.", "Aligned by the mean electrostatic potential, HSE06's valence-band top lies 0.51 eV below r²SCAN's, and its conduction-band bottom 0.33 eV above r²SCAN's, whose gap is 2.73 eV with the supercell's settings. These values leave out spin–orbit coupling, which narrows the ground state's gap by 0.09 eV. Unless it is said below, a deep level stays put while those edges move, so its depth changes by that edge's shift.", "The formation energies and levels are from single points in our DFT code with r²SCAN, at the same k-point, on the structures that VASP relaxed: the perfect cell's and the defect's at charges of +1 and −1. The elements' energies are our DFT code's too, as the chemical potentials are. The structures, the spins and the orbitals that decide which states count are VASP's. So are r²SCAN's own gap and band edges above.", "At a charge of −1 the electron has a wide orbital made of the band's own states, so that electron's energy is counted from the conduction-band bottom, and moves with it from r²SCAN to HSE06.", "At a charge of +1, it has 4 Bi at 2.31 to 2.65 Å and 5 O at 2.66 to 2.74 Å, where O had 4 Bi at 2.18 to 2.52 Å and 5 O at 2.72 to 2.76 Å. At a charge of −1, it has 4 Bi at 2.32 to 2.62 Å and 5 O at 2.65 to 2.75 Å, where O had 4 Bi at 2.18 to 2.52 Å and 5 O at 2.72 to 2.76 Å.", "At a charge of −1 the extra electrons spread widely from each of the search's usual starting structures that settled in PBEsol, whose conduction band lies too low. So four distorted starting structures were relaxed again at a k-point where that band lies 0.24 eV higher. None gave a settled structure with those electrons localised in the gap. A DX centre isn't ruled out.", "At a charge of −1, but for the move of the conduction-band bottom to HSE06's, electrons are bound hardly more deeply than in the perfect crystal, if at all, and may lie on the host. So that charge isn't counted. Whether a charge more negative than +1 is stable isn't known, since that turns on an energy that this method can't give.", "These numbers aren't settled, and are only for information. With the Fermi level at the valence-band top, the formation energy came out at 4.32 eV at a charge of −1. Counted from the valence-band top, the runs put the level (+1/−1) at 3.41 eV.", "F₂ and O₂ are taken as no richer than at 1000 K and 1 bar, and all else is at 0 K. With the Fermi level less than 2.50 eV above the valence-band top its energy is below zero, so it would form until it had pushed the Fermi level back.", "The remaining notes are on the crystal's structure and ground state.", "Without spin–orbit coupling, a wide gap in r²SCAN of an oxide of Bi is typically within about 10% of the measured edge of absorption."]}, "run_times": {"this_property": ["Our DFT code, r²SCAN single point, 4 runs: from 34 s (52 atoms, 18 k-points) to 5.7 min (208 atoms, 1 k-point, charged cell) on 4 vCPUs, summing to 9.7 min.", "Our DFT code, HSE06 single point with band energies (52 atoms, 18 k-points, bands at 4 k-points): 5.3 min on 32 vCPUs (AMD EPYC).", "Our DFT code, r²SCAN single point with band energies (52 atoms, 30 k-points, bands at 4 k-points): 18 s on 16 vCPUs (AMD EPYC).", "Our DFT code, r²SCAN DFPT Γ-point phonons, permittivity and Born charges with their ground state (52 atoms, 24 k-points, further k-points of its own for the field's response): 6.8 min on 16 vCPUs (AMD EPYC).", "pydefect, finite-size charge corrections, 15 runs: 3 to 6 s each on 4 vCPUs, summing to 58 s.", "Its runs, timed or not, include those on the perfect crystal, and any on an element, but not those behind its hull of competing phases."]}}